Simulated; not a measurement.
{"stack_from_the_bottom_up": "RuAl(110) | one sheet of h-BN | RuAl(110)", "subject": "The electrical resistance and the adhesion of a thin crystalline layer between two conductors, as at the floor of a via in a chip's wiring.", "series": ["Conductors on both sides of one sheet of h-BN (what changes is the conductor, and with it the match of the lattices)", "Liners between two crystals of RuAl(110) (what changes is the liner, which is one sheet, a film of about 1 nm, or a few such films)"], "method": {"structure": "Plane-wave PAW r²SCAN+rVV10 in our DFT code, at 0 K, with a smooth cutoff centred on 510 eV and no spin–orbit coupling. The slab has 124 atoms and 64 Å², with vacuum beyond it and a dipole correction. Its crystals share one plane lattice, at which each bulk was relaxed along the normal. Each lead's outer planes keep that bulk's spacing, and the upper ones move as one block. The rest was relaxed with 12 k-points in the plane and 0.2 eV of Gaussian smearing, with spin. The candidate forms were ranked without spin, and only the lowest few were tried with it.", "search": "The learned potentials PET-MAD-XS and PET-MAD proposed forms, in 360 relaxations and short anneals. Those varied each crystal's translation and twin, and the number of each lead's atoms at its face (by whole formula units), which come from or go to its bulk. 2 of 2 independent searches ended within 0.01 J/m² of PET-MAD's lowest. r²SCAN+rVV10 relaxed 3 forms, and the lowest that kept both leads' crystals whole is given. The faces, their terminations and orientation, and the repeat were chosen, and not searched. The interfaces were kept sharp, so mixing and reaction weren't tried.", "resistance": "Landauer transmission at zero bias between two semi-infinite perfect crystals, from plane-wave PAW DFT in our DFT code, in r²SCAN, PBEsol and LDA, all on one structure. The junction's potential comes from a slab of 224 atoms, with about 15 Å or more of each crystal, k-points that span 38 Å or more, a Gaussian smearing of 0.1 eV and no search for lower electronic states. Each crystal's potential comes from a bulk run of its own. The plane waves fade out smoothly around 510 eV in r²SCAN, 480 eV in PBEsol and 510 eV in LDA. The conductance per area, G, is averaged over the electrons' energies at 300 K, with the atoms at rest, and is summed over 90 inequivalent k-points in r²SCAN, on a fixed mesh of 22×8. With G₁ and G₂ the perfect crystals' ballistic conductances, the specific resistance is 1/G − (1/G₁ + 1/G₂)/2, a formula that takes the arriving electrons' directions to be randomised. G is both spins' sum, as if they mixed freely in the crystals. 1 fΩ m² is 10⁻¹⁵ Ω m².", "adhesion": "The work of adhesion parts two materials. A bare lead is left with a perfect, pure face, for which any atoms come from or go to its bulk, and a film stays on its other side. Each half keeps the stack's plane lattice, and was shaken and relaxed by r²SCAN+rVV10, with no search for reconstructions. The energies are single points with 28 k-points and 0.15 eV of smearing, extrapolated to none, each with a search for lower electronic states, which tries other magnetic orders in r²SCAN+rVV10 only. rev-vdW-DF2 and vdW-DF-cx use r²SCAN+rVV10's structures, scaled evenly to their own mean volume of the two leads."}, "checks_and_errors": {"resistance": "This method missed its lab check. On sharp joins of 27 pairs of elemental metals, the main method differed from the resistances measured in cold, mostly sputtered multilayers by a factor of 1.8 on average, with 16 too high, and several off by over threefold. A magnet counted by a quarter of the sum of its two spins' resistances. Without the 4 pairs that mix most in those samples the mean factor was 1.6. Where two pairs' measurements differ by over 75%, it ordered them rightly 83% of the time. Through a layer of h-BN it was many orders of magnitude under the one measurement, whose transferred sheet may not have been in clean contact. We found no usable measurement for a conducting liner, a residue or a compound's join. As a second code, SIESTA with TBtrans repeated 88 of our smaller junctions in PBEsol, on the same structures and by the same formula. Of those, 53 had a liner or residue, and 81 were drawn at random. It gave no result on 2 more. It hadn't finished 2 more. Our DFT code's whole resistance differed from SIESTA's by a median 1.9%, and by at most 17%.", "adhesion": "Works of adhesion missed our lab check, on 12 similar pairs, nearly all with Cu. Clean cells at 0 K differed from the measurements, most of which were made hot, by 99% of their size on average (10 too high).", "our_tests_of_these_stacks": "In 12 stacks, longer leads with refined k-points moved the resistance by under 4%, but by 9% through graphene. In eight, denser k-points moved the work by under 1%. Relaxing 4 Å more of each lead moved the work by up to 3%, and the resistance by up to 4% in six joins and by 5, 9 and 21% through three crystalline films. In 11 such stacks drawn at random, a search of twice the effort from another seed found a form over 0.01 J/m² lower once, by 0.08 J/m². The match matters more: Mo(001) | TiN(001) | Mo(001) had about three times the resistance and twice the adhesion with Mo[100] along TiN[110], atom for atom, as with their cube axes aligned, at 8:9 cells. ", "limits": "The film has no vacancies or grain boundaries, and its atoms are at rest, so it lacks a real film's own resistivity, and its resistance needn't rise with its thickness. A real liner is often amorphous, off its formula or oxidised. A small repeat has no widely spaced misfit dislocations, and fixes the crystals' orientation and strain."}, "layers_in_r²SCAN+rVV10": {"lower RuAl": {"crystal": "CsCl type", "surface_cells": 5, "principal_strains_in_the_plane_percent": [1.4, 0.4], "strain_along_the_normal_percent": -0.6}, "h-BN": {"crystal": "h-BN", "surface_cells": 12, "principal_strains_in_the_plane_percent": [-0.4, -1.4], "height_from_its_lowest_atom_to_its_highest_A": 1.45, "mean_and_largest_distance_of_an_atom_from_its_crystal's_site_A": [0.45, 0.75], "least_angle_between_its_closest_rows_(zigzag_in_the_sheet)_and_those_of_the_crystal_below_deg": 5}, "upper RuAl": {"crystal": "CsCl type", "surface_cells": 5, "principal_strains_in_the_plane_percent": [1.4, 0.4], "strain_along_the_normal_percent": -0.6, "least_angle_between_its_closest_rows_(zigzag_in_the_sheet)_and_those_of_the_crystal_below_deg": 5}, "atoms_added_to_the_lower_and_the_upper_lead's_perfect_face": [0, 0]}, "resistance": {"by_method": {"r²SCAN": {"specific_resistance_fOhm_m2": 6.59, "conductance_per_fOhm_m2": 0.1365, "perfect_crystal's_ballistic_conductance_per_fOhm_m2": 1.36, "percent_of_channels_reflected": 90.0, "specific_resistance_by_spin_fOhm_m2": {"up": 14.3, "down": 12.1}, "change_in_the_resistance_on_every_other_k_point_percent": 3.5}, "PBEsol": {"specific_resistance_fOhm_m2": 5.11, "conductance_per_fOhm_m2": 0.1711, "perfect_crystal's_ballistic_conductance_per_fOhm_m2": 1.36, "percent_of_channels_reflected": 87.5, "specific_resistance_by_spin_fOhm_m2": {"up": 10.2, "down": 10.2}, "change_in_the_resistance_on_every_other_k_point_percent": 3.0}, "LDA": {"specific_resistance_fOhm_m2": 5.09, "conductance_per_fOhm_m2": 0.1716, "perfect_crystal's_ballistic_conductance_per_fOhm_m2": 1.36, "percent_of_channels_reflected": 87.4, "specific_resistance_by_spin_fOhm_m2": {"up": 10.2, "down": 10.2}, "change_in_the_resistance_on_every_other_k_point_percent": 3.1}}, "range_across_methods_as_percent_of_their_mean": 26.7, "what_it_adds_to_a_via_of_10_by_10_nm_in_r²SCAN_ohm": 65.9, "spin": "r²SCAN's resistance is with spin, and with moments of up to 0.5 μB at or near the film. Without spin the same structure has 6.07 fΩ m² (8% less). PBEsol and LDA lost those moments, which may be an artefact of r²SCAN, so the value without spin is the one to compare across methods.", "r²SCAN_without_spin": {"specific_resistance_fOhm_m2": 6.07, "conductance_per_fOhm_m2": 0.1469, "perfect_crystal's_ballistic_conductance_per_fOhm_m2": 1.36, "percent_of_channels_reflected": 89.2, "change_in_the_resistance_on_every_other_k_point_percent": 2.3}}, "adhesion": {"lower RuAl | h-BN": {"work_of_adhesion_J_m2": {"r²SCAN+rVV10": 0.85, "rev-vdW-DF2": 0.78, "vdW-DF-cx": 0.97}, "work_functions_of_the_parted_faces_in_r²SCAN+rVV10_eV": {"lower half": 4.83, "upper half": 3.9}}, "h-BN | upper RuAl": {"work_of_adhesion_J_m2": {"r²SCAN+rVV10": 0.86, "rev-vdW-DF2": 0.78, "vdW-DF-cx": 0.95}, "work_functions_of_the_parted_faces_in_r²SCAN+rVV10_eV": {"lower half": 3.89, "upper half": 4.83}}}, "other_low_forms": [{"r²SCAN+rVV10_energy_over_the_given_form_J_m2": 0.006, "r²SCAN_specific_resistance_fOhm_m2": 4.7}], "with_copper_for_comparison": {"Cu(111) | one sheet of h-BN | Cu(111)": {"specific_resistance_fOhm_m2": {"r²SCAN": 11.7, "PBEsol": 9.24, "LAK": 14.3}, "work_of_adhesion_J_m2": {"r²SCAN+rVV10": 0.59, "rev-vdW-DF2": 0.46, "vdW-DF-cx": 0.57}}}, "bonds_and_charges_in_r²SCAN+rVV10": {"lower RuAl | h-BN": {"spacing_of_the_two_first_layers_A": 2.72, "their_ranges_of_heights_A": [0.29, 1.45], "pairs_of_the_two_materials": {"Al-B": {"shortest_A": 2.6}, "Al-N": {"shortest_A": 2.32}, "Ru-B": {"shortest_A": 2.54, "within_2.75_A": {"per_nm2": 9.4, "mean_A": 2.61}}, "Ru-N": {"shortest_A": 2.21, "within_2.59_A": {"per_nm2": 6.3, "mean_A": 2.29}}}, "atoms_at_the_interface": {"lower RuAl": {"Al": {"atoms": 5, "mean_bader_charge_e": 1.86, "mean_hirshfeld_moment_muB": 0.0}, "Ru": {"atoms": 5, "mean_bader_charge_e": -1.7, "mean_hirshfeld_moment_muB": 0.2}}, "h-BN": {"B": {"atoms": 12, "mean_bader_charge_e": 2.23, "mean_hirshfeld_moment_muB": 0.0}, "N": {"atoms": 12, "mean_bader_charge_e": -2.35, "mean_hirshfeld_moment_muB": 0.0}}}}, "h-BN | upper RuAl": {"spacing_of_the_two_first_layers_A": 2.82, "their_ranges_of_heights_A": [1.45, 0.17], "pairs_of_the_two_materials": {"B-Al": {"shortest_A": 2.6}, "B-Ru": {"shortest_A": 2.55, "within_2.75_A": {"per_nm2": 7.8, "mean_A": 2.61}}, "N-Al": {"shortest_A": 2.33}, "N-Ru": {"shortest_A": 2.19, "within_2.59_A": {"per_nm2": 4.7, "mean_A": 2.26}}}, "atoms_at_the_interface": {"h-BN": {"B": {"atoms": 12, "mean_bader_charge_e": 2.23, "mean_hirshfeld_moment_muB": 0.0}, "N": {"atoms": 12, "mean_bader_charge_e": -2.35, "mean_hirshfeld_moment_muB": 0.0}}, "upper RuAl": {"Ru": {"atoms": 5, "mean_bader_charge_e": -1.71, "mean_hirshfeld_moment_muB": 0.33}, "Al": {"atoms": 5, "mean_bader_charge_e": 1.84, "mean_hirshfeld_moment_muB": -0.01}}}}, "the leads' deeper relaxed planes": {"lower RuAl": {"Al": {"atoms": 10, "mean_bader_charge_e": 2.12, "mean_hirshfeld_moment_muB": 0.0}, "Ru": {"atoms": 10, "mean_bader_charge_e": -2.12, "mean_hirshfeld_moment_muB": 0.03}}, "upper RuAl": {"Ru": {"atoms": 10, "mean_bader_charge_e": -2.11, "mean_hirshfeld_moment_muB": 0.04}, "Al": {"atoms": 10, "mean_bader_charge_e": 2.12, "mean_hirshfeld_moment_muB": 0.0}}}, "net_bader_charge_e_per_nm2": {"lower RuAl": 1.2, "h-BN": -2.3, "upper RuAl": 1.1}}, "notes": ["The h-BN is buckled or distorted, with its atoms 0.5 Å from its crystal's sites on average, and up to 0.8 Å.", "In PBEsol and LDA: some or all of the moments that the run started with faded.", "The largest moment between the leads is 0.5 μB in r²SCAN, 0.0 μB in PBEsol and 0.0 μB in LDA.", "r²SCAN+rVV10 found moments of up to 0.6 μB in the stack, 0.5 μB in the lower half of cut 1, 0.6 μB in the upper half of cut 1, 0.6 μB in the lower half of cut 2 and 0.5 μB in the upper half of cut 2, counting the slab's far faces. The other methods' single points lost them, so those moments may be an artefact of r²SCAN+rVV10."], "structure": {"about": "The relaxed slab. Its first 20 atoms and its next 20 are perfect crystal, which the lower and the upper lead continue.", "cell_A": [[4.2705, 0.0, 0.0], [0.0, 14.9439, 0.0], [0.0, 0.0, 36.0]], "atoms_A": [["Al", 2.135, 13.45, 8.593], ["Al", 2.135, 10.461, 8.593], ["Al", 2.135, 7.472, 8.593], ["Al", 2.135, 4.483, 8.593], ["Al", 2.135, 1.494, 8.593], ["Ru", 0.0, 0.0, 8.593], ["Ru", 0.0, 11.955, 8.593], ["Ru", 0.0, 8.966, 8.593], ["Ru", 0.0, 5.978, 8.593], ["Ru", 0.0, 2.989, 8.593], ["Al", 0.0, 13.45, 6.5], ["Al", 0.0, 10.461, 6.5], ["Al", 0.0, 7.472, 6.5], ["Al", 0.0, 4.483, 6.5], ["Al", 0.0, 1.494, 6.5], ["Ru", 2.135, 0.0, 6.5], ["Ru", 2.135, 11.955, 6.5], ["Ru", 2.135, 8.966, 6.5], ["Ru", 2.135, 5.978, 6.5], ["Ru", 2.135, 2.989, 6.5], ["Ru", 2.142, 5.977, 26.635], ["Ru", 2.142, 2.988, 26.635], ["Ru", 2.142, -0.001, 26.635], ["Ru", 2.142, 11.954, 26.635], ["Ru", 2.142, 8.966, 26.635], ["Al", 0.007, 4.483, 26.635], ["Al", 0.007, 1.494, 26.635], ["Al", 0.007, 13.449, 26.635], ["Al", 0.007, 10.46, 26.635], ["Al", 0.007, 7.471, 26.635], ["Ru", 0.007, 5.977, 28.728], ["Ru", 0.007, 2.988, 28.728], ["Ru", 0.007, -0.001, 28.728], ["Ru", 0.007, 11.954, 28.728], ["Ru", 0.007, 8.966, 28.728], ["Al", 2.142, 4.483, 28.728], ["Al", 2.142, 1.494, 28.728], ["Al", 2.142, 13.449, 28.728], ["Al", 2.142, 10.46, 28.728], ["Al", 2.142, 7.471, 28.728], ["Al", 0.013, 13.427, 14.752], ["Al", 0.019, 10.46, 14.722], ["Al", 0.015, 7.494, 14.752], ["Al", 0.007, 4.519, 14.837], ["Al", 0.006, 1.459, 14.837], ["Ru", 2.143, 14.9, 15.014], ["Ru", 2.143, 11.933, 14.829], ["Ru", 2.145, 8.988, 14.829], ["Ru", 2.147, 6.021, 15.013], ["Ru", 2.14, 2.989, 14.872], ["Al", 2.14, 13.489, 12.792], ["Al", 2.146, 10.461, 12.725], ["Al", 2.141, 7.433, 12.792], ["Al", 2.137, 4.5, 12.821], ["Al", 2.136, 1.477, 12.821], ["Ru", -0.001, 0.01, 12.757], ["Ru", 0.001, 11.965, 12.711], ["Ru", 0.002, 8.956, 12.711], ["Ru", 0.0, 5.968, 12.757], ["Ru", 0.0, 2.989, 12.795], ["Al", -0.004, 13.468, 10.662], ["Al", 4.266, 10.461, 10.649], ["Al", -0.004, 7.453, 10.662], ["Al", -0.002, 4.473, 10.681], ["Al", -0.003, 1.504, 10.681], ["Ru", 2.132, 0.01, 10.684], ["Ru", 2.132, 11.969, 10.662], ["Ru", 2.131, 8.953, 10.662], ["Ru", 2.132, 5.968, 10.684], ["Ru", 2.133, 2.989, 10.708], ["B", 2.837, 13.02, 17.019], ["B", 0.704, 14.205, 17.578], ["B", 2.836, 0.505, 17.786], ["B", 0.693, 1.703, 18.316], ["B", 2.836, 2.987, 18.261], ["B", 0.693, 4.271, 18.315], ["B", 2.836, 5.47, 17.788], ["B", 0.704, 6.714, 17.58], ["B", 2.837, 7.898, 17.019], ["B", 0.696, 9.185, 17.078], ["B", 2.828, 10.459, 16.867], ["B", 0.696, 11.734, 17.076], ["N", 4.265, 12.983, 17.287], ["N", 2.122, 14.284, 17.296], ["N", 4.259, 0.443, 18.028], ["N", 2.134, 1.718, 18.136], ["N", -0.004, 2.987, 18.215], ["N", 2.134, 4.257, 18.135], ["N", 4.259, 5.532, 18.028], ["N", 2.122, 6.635, 17.297], ["N", 4.264, 7.937, 17.289], ["N", 2.128, 9.18, 17.033], ["N", 0.0, 10.46, 17.039], ["N", 2.128, 11.739, 17.033], ["Ru", 0.017, 5.982, 20.285], ["Ru", -0.004, 2.988, 20.403], ["Ru", 0.021, -0.005, 20.285], ["Ru", 0.016, 11.95, 20.345], ["Ru", 0.014, 8.97, 20.344], ["Al", 2.156, 4.49, 20.455], ["Al", 2.157, 1.487, 20.455], ["Al", 2.151, 13.463, 20.441], ["Al", 2.148, 10.46, 20.402], ["Al", 2.149, 7.457, 20.441], ["Ru", 2.141, 5.985, 22.485], ["Ru", 2.139, 2.988, 22.489], ["Ru", 2.142, -0.008, 22.484], ["Ru", 2.144, 11.947, 22.467], ["Ru", 2.143, 8.973, 22.467], ["Al", 0.011, 4.521, 22.455], ["Al", 0.012, 1.455, 22.455], ["Al", 0.011, 13.448, 22.441], ["Al", 0.009, 10.46, 22.443], ["Al", 0.01, 7.473, 22.441], ["Ru", 0.004, 5.981, 24.557], ["Ru", 0.003, 2.988, 24.555], ["Ru", 0.004, -0.005, 24.557], ["Ru", 0.006, 11.955, 24.54], ["Ru", 0.005, 8.966, 24.54], ["Al", 2.138, 4.487, 24.562], ["Al", 2.138, 1.49, 24.562], ["Al", 2.14, 13.444, 24.556], ["Al", 2.141, 10.46, 24.557], ["Al", 2.14, 7.476, 24.557]]}, "run_times": ["r²SCAN+rVV10 relaxation of a bulk crystal, in our DFT code (2 atoms): 25 s on 16 vCPUs (Intel Xeon).", "r²SCAN+rVV10 relaxation of a bulk crystal, in our DFT code (4 atoms): 12 s on 8 vCPUs (AMD EPYC).", "r²SCAN+rVV10 relaxation of the bulk crystals on their common plane lattice, in our DFT code (2 atoms): 66 s on 16 vCPUs (AMD EPYC).", "search for the stack's forms with the learned potentials PET-MAD-XS and PET-MAD, 2 runs (124 atoms): 647 to 665 s each on 16 vCPUs (AMD EPYC).", "r²SCAN+rVV10 relaxation of the stack, in our DFT code, 3 runs (124 atoms): 755 to 758 s each on 16 vCPUs (AMD EPYC, Intel Xeon).", "r²SCAN+rVV10 single point, in our DFT code, 2 runs (124 atoms): 1,252 to 2,419 s each on 32 vCPUs (AMD EPYC, Intel Xeon).", "r²SCAN+rVV10 relaxation of the stack, in our DFT code (124 atoms): 439 s on 32 vCPUs (AMD EPYC).", "r²SCAN+rVV10 single point, in our DFT code (124 atoms): 81 s on one H100.", "r²SCAN+rVV10 relaxation of one of the parted halves, in our DFT code, 8 runs (50 to 74 atoms): 44 to 487 s each on 16 vCPUs (AMD EPYC, AMD EPYC 9R45, Intel Xeon).", "r²SCAN+rVV10 single point, in our DFT code, 8 runs (50 to 74 atoms): 655 to 4,265 s each on 16 vCPUs (AMD EPYC, Intel Xeon).", "rev-vdW-DF2 relaxation of a bulk crystal, in our DFT code (2 atoms): 11 s on 16 vCPUs (Intel Xeon).", "rev-vdW-DF2 single point, in our DFT code, 4 runs (50 to 74 atoms): 149 to 576 s each on 16 vCPUs (AMD EPYC, Intel Xeon).", "vdW-DF-cx relaxation of a bulk crystal, in our DFT code (2 atoms): 9 s on 16 vCPUs (Intel Xeon).", "vdW-DF-cx single point, in our DFT code, 4 runs (50 to 74 atoms): 273 to 841 s each on 16 vCPUs (Intel Xeon).", "rev-vdW-DF2 single point, in our DFT code (124 atoms): 444 s on 32 vCPUs (Intel Xeon).", "vdW-DF-cx single point, in our DFT code (124 atoms): 361 s on 32 vCPUs (Intel Xeon).", "r²SCAN transmission in our DFT code, 3 runs (224 atoms): 95 to 238 s each on one H100.", "PBEsol transmission in our DFT code (224 atoms): 166 s on one H100.", "LDA transmission in our DFT code (224 atoms): 172 s on one H100."]}